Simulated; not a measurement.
{"formula": "Ca3Ga4Si2", "space_group": "C2/m", "property": "plasma frequency and Fermi velocity", "method": {"name": "r²SCAN", "program": "The DFT code and BoltzTraP2 26.3.1", "known_error": "In our tests on 28 metals, its plasma frequencies missed the measured ones by 13% in the median and were mostly too high, most of all in the magnets Fe and FeSn, at 1.7 and 2.6 times the measured."}, "notes": ["BoltzTraP2 interpolated the bands from 760 irreducible k-points. The sums over the Fermi surface are at 300 K, without spin–orbit coupling. The plasma frequency is Drude's, unscreened. All electrons are taken to have one mean free path λ, which isn't calculated. Correlations that make electrons heavier are left out."], "caution": "The crystal's structure or ground state is in some doubt; see the notes after the results.", "structure": {"cell": {"a": 11.235, "b": 4.14, "c": 8.939, "beta": 111.85}, "sites": [["Ca", "2a", 0, 0, 0], ["Ca", "4i", 0.3895, 0, 0.3119], ["Ga", "4i", 0.1305, 0, 0.4262], ["Ga", "4i", 0.2658, 0, 0.9407], ["Si", "4i", 0.3316, 0, 0.7085]], "relaxed_in": "r²SCAN", "starting_structure": "a calculated one from the Alexandria database"}, "values": {"plasma_frequency_eV": 2.79, "rms_fermi_velocity_1e5_m_per_s": 4.34, "resistivity_times_mean_free_path_1e-16_ohm_m2": 29.8, "lowest_plasma_frequency_eV": 2.18, "highest_plasma_frequency_eV": 3.42, "resistivity_times_mean_free_path_along_best_axis_1e-16_ohm_m2": 21.1, "resistivity_times_mean_free_path_along_worst_axis_1e-16_ohm_m2": 45.2}, "ground_state": {"method": "r²SCAN", "program": "dft", "energy_above_hull_meV_per_atom": 108, "magnetic_order": "none"}, "notes_on_the_results": {"notes": ["The plasma frequency is 3.42 eV along b, 2.62 at 2° from [101] and 2.18 at 12° from [10−1], with a root mean square of 2.79. On their own k-mesh, these sums have 0.34 states per eV and atom at the Fermi level.", "The resistivity times λ is 21.1 × 10⁻¹⁶ Ω m² along b, 32.2 at 4° from [101] and 45.2 at 18° from [10−1], with a harmonic mean of 29.8.", "The remaining notes are on the crystal's structure and ground state.", "The crystal lies 108 meV per atom above another structure of this formula, one from Alexandria in space group C2/m too but with its atoms arranged differently."]}, "run_times": {"this_property": ["r²SCAN single point with band energies, 5 runs (9 atoms, 240 k-points): from 11 s (bands at 125 k-points) to 27 s (bands at 320 k-points) on 16 vCPUs (Intel Xeon), summing to 78 s.", "BoltzTraP2, band interpolation and Boltzmann transport, 3 runs (9 atoms, 5 bands): from 4 s (125 irreducible k-points) to 4 s (760 irreducible k-points) on 4 vCPUs (AMD EPYC), summing to 12 s.", "Together these used 22 vCPU-minutes."]}}